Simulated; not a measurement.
{"formula": "Pb2PaBr8", "space_group": "C2/m", "property": "Bader charges", "method": {"name": "r²SCAN+rVV10, with Bader's analysis of the density", "program": "our DFT code", "known_error": "In our tests on over 100 crystals, our DFT code's and VASP's mean charges of an element differed by 0.01 e in the median, and by about 0.3 e at most, in perchlorates, where our DFT code's match a calculation with all the electrons."}, "notes": ["A Bader charge is not an oxidation state: in a salt it's usually smaller, and in an alloy it also counts how the atoms share the space.", "Our own script averages the atoms' charges, and gives any maximum of the density on a bond between two like atoms of a non-metal or metalloid to those atoms.", "The values leave out spin–orbit coupling.", "The remaining notes are on the crystal's structure and ground state.", "Few compounds of Pa have been made, so a missing competing phase is likelier than usual.", "A partly filled 5f shell has several states in r²SCAN, and a calculation can end in one that is up to 0.1 eV per atom above the lowest, with another gap and another ranking of the magnetic orders.", "r²SCAN puts the filled 5f levels of protactinium too high and the empty ones too low, so the real gap may be much wider than r²SCAN's, as it was by 1.5 to 2 eV in our tests of three dioxides.", "The ground state's two gaps alone don't show whether spin–orbit coupling has inverted the bands.", "With spin–orbit coupling a gap in r²SCAN+rVV10 is usually too narrow, unless the bands are inverted, so it needn't be nearer the real one than the gap without.", "r²SCAN+rVV10 can choose the wrong magnetic order, or give one to a crystal that really has none."], "caution": "The crystal's structure or ground state is in some doubt; see the notes after the results.", "values": {"mean_charges_e": {"Pb": 1.18, "Pa": 2.31, "Br": -0.58}, "mean_basin_volumes_Å3": {"Pb": 25.8, "Pa": 20.9, "Br": 38.6}}, "structure": {"cell": {"a": 13.9, "b": 7.061, "c": 7.946, "beta": 91.11}, "sites": [["Pb", "4i", 0.1384, 0, 0.5282], ["Pa", "2a", 0, 0, 0], ["Br", "4i", 0.1935, 0, 0.9005], ["Br", "4i", 0.3152, 0, 0.3893], ["Br", "8j", 0.0455, 0.2587, 0.2561]], "relaxed_in": "r²SCAN+rVV10", "starting_structure": "a calculated one from the Alexandria database"}, "ground_state": {"method": "r²SCAN+rVV10", "program": "our DFT code", "energy_above_hull_meV_per_atom": 77, "magnetic_order": "ferromagnetic", "kind_of_order_is_decided_in_this_method": false}, "notes_on_the_results": {"notes": ["The basins leave out 2% of the cell, where the density is under 0.001 electrons per bohr³.", "The remaining notes are on the crystal's structure and ground state.", "The ground state's moments on protactinium are the spins alone, without the orbital moments that spin–orbit coupling brings. The real moments on protactinium, and their order, may be quite different, or they may vanish.", "The magnetic order is undecided, since the lowest states are too close to rank with confidence. The spins lie 7.1 Å or more apart and hardly couple, so they would be paramagnetic at all but the lowest temperatures."]}, "run_times": {"this_property": ["Our DFT code, r²SCAN+rVV10 single point with Bader charges (11 atoms, 144 k-points, spin-polarised): 56 s on 16 vCPUs (Intel Xeon)."]}}